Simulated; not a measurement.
{"step": "TaBr5* → TaBr4* + Br*", "face": "TaSi₂(10-12)", "about": "Part of a network of reactions for the thermal atomic layer deposition of TaSi2 on itself. The slab was cut from the crystal at rev-vdW-DF2's lattice (a = 4.800, c = 6.586 Å), and is 7.6 Å thick, with its lowest 52% of atoms held and Si outermost. In rev-vdW-DF2 it had the lowest surface energy of 24 endings of 6 low-index faces that aren't polar, each in its smallest cell, at chemical potentials midway between those of the film's equilibria with its two neighbouring solids. In rev-vdW-DF2's tests of this slab with Cl, CO and an adatom, a finer k-mesh than the energies' moved an energy of adsorption by up to 0.009 eV (0.6%), a wider cell (where the site was the same) by 0.01 eV (0.7%), and more held layers by 0.06 eV (3.8%), where the percentages are of those energies' mean size.", "method": "Plane-wave PAW DFT in our DFT code. rev-vdW-DF2 made the structures and vibrations, from starts that learned potentials proposed, and r²SCAN+rVV10, optB88-vdW and RPBE are single points on those structures. optB88-vdW is close kin to rev-vdW-DF2, so their agreement shows little, and RPBE has no dispersion, so it binds large fragments too weakly. A star marks what is adsorbed. Each fragment is alone in its cell on a clean face, where a film that grows is crowded and rough. Energies are electronic, with no zero-point energy unless they say so. The slab is Ta27Si60, with its lowest 45 atoms held, in a cell of 1.53 nm² by 25 Å, with a dipole correction. Its k-mesh is 2×2 shifted for structures and 3×3 shifted for energies, which are extrapolated from a Gaussian smearing of 0.2 eV. Each energy had a search for lower electronic states. rev-vdW-DF2's also tested for a magnet, and the other methods have spin only where it found one. Wavenumbers are with the slab held still, so by the reduced mass the stretch of a bond to one of its atoms is too low, by up to about half where that atom is much the lighter. Reactants and products are each at their lowest found, and apart, from runs that aren't among those timed here. For a metal complex that any cycle doses, a whole silane, H2, O2, O3 and N2O, that is only among the forms in which it lands from the gas. Free molecules and solids were relaxed in rev-vdW-DF2 too, in cells and meshes of their own, and each method has one cutoff for them and the slab. Atoms count as bonded within 1.22 times the sum of their covalent radii plus 0.1 Å, and hollows of different stacking aren't told apart.", "search": "The learned potential PET-MAD began 18 scans and 40 guesses with the bonds half made, and refined the lowest, which it also tried at 24 other places. Another learned potential climbed from 32 copies of the lowest tops. DFT tried 4 of the lowest paths, and a lower one may exist. Moves between sites and conformers are taken to be faster than the step. One calculator jumped between all these structures, which is the likely cause of any warning on its trajectory's energy.", "known_errors": ["Against 15 barriers of small molecules on Ru, Rh, Ir and NiAl, derived from measurements (three are those of functionals that match molecular beams, one of them RPBE), the mean absolute error was 0.41 eV (46% of the mean size) in rev-vdW-DF2, 0.50 (55%) in r²SCAN+rVV10, 0.35 (39%) in optB88-vdW and 0.16 (18%) in RPBE. On average rev-vdW-DF2 put the 7 from the gas 0.56 eV (77%) too low, the 5 splittings on the surface 0.29 eV (31%) too low and the 3 recombinations 0.28 eV (22%) too high. In rev-vdW-DF2, 29 differences between them of over 0.2 eV (0.87 on average) were 58% off, and 86% had the right sign. So rev-vdW-DF2 missed our pass mark (0.2 eV and 25%, with differences under 50% off and 85% right in sign). RPBE met it. Trends between faces are barely tested. No measured case had a halogen, a precursor or a large ligand, or was on Mo or a silicide.", "In all 26 whole reactions that were checked against tabulated enthalpies (of metal halides, carbonyls and RuO₄), all four methods put the way from the gaseous precursor to the film too far uphill, by a mean 1.6 to 1.9 eV a molecule (47% to 57% of the mean size). Their spread doesn't show this error, and how it's shared among the steps is unknown.", "A random 162 steps were searched again on PET-MAD alone, about three times as hard and from another seed. In rev-vdW-DF2 its top was over 0.1 eV lower (about 14% of a typical barrier) in 24, and that much higher in 11. Only 10 of the lower ones were converged saddles that lead to the products, and those were at most 0.5 eV lower.", "As a test of the program alone, VASP made r²SCAN+rVV10 single points on the same structures for 1099 steps of smaller fragments without spin. Its barriers differed from our DFT code's by a mean 0.004 eV (0.6% of their mean size), and by at most 0.03."], "outcome": "The top is a saddle that was converged on DFT's forces, with a negative curvature along its mode. DFT relaxations from its two sides gave the structures before and after it. Those could stop at 0.05 eV/Å, so either may be a shelf and no true minimum.", "top_above_the_reactants_eV": {"rev-vdW-DF2": 0.18, "r²SCAN+rVV10": 0.21, "optB88-vdW": 0.13, "RPBE": 0.32, "range": "0.19 eV, 90% of their mean size (0.08 eV without RPBE)"}, "top_above_the_free_molecule_eV": {"rev-vdW-DF2": -1.98, "r²SCAN+rVV10": -2.01, "optB88-vdW": -1.86, "RPBE": -0.01, "range": "2.00 eV, 137% of their mean size (0.15 eV without RPBE)", "signs": "too near zero to tell"}, "reaction_energy_eV": {"rev-vdW-DF2": -0.83, "r²SCAN+rVV10": -0.95, "optB88-vdW": -0.78, "RPBE": -0.85, "range": "0.17 eV, 20% of their mean size (0.17 eV without RPBE)", "signs": "agree"}, "rates": {"about": "By transition-state theory, at kT/h over the highest in free energy of the top and the two sides, with no tunnelling, diffusion or count of equivalent paths. Where two fragments meet, a constant is per site, and is to be multiplied by both coverages. The adsorbate's atoms vibrate harmonically on a rigid slab, with imaginary modes and those under 50 cm⁻¹ raised to that, which understates the entropy of what is loosely bound.", "°C": [200, 300, 400], "forward": {"rev-vdW-DF2_zero_point_change_to_the_top_eV": -0.01, "rev-vdW-DF2_prefactor_over_the_top_at_300_°C_per_s": "2.7e+12", "log10_rate_constant_per_s": {"rev-vdW-DF2": [10.5, 10.9, 11.1], "r²SCAN+rVV10": [10.2, 10.6, 10.9], "optB88-vdW": [11.1, 11.4, 11.5], "RPBE": [9.1, 9.7, 10.1], "range": [2.0, 1.7, 1.4], "range_without_RPBE": [0.9, 0.8, 0.6]}}, "backward": {"rev-vdW-DF2_zero_point_change_to_the_top_eV": 0.01, "rev-vdW-DF2_prefactor_over_the_top_at_300_°C_per_s": "7.5e+11", "log10_rate_constant_per_s": {"rev-vdW-DF2": [1.0, 2.9, 4.2], "r²SCAN+rVV10": [-0.6, 1.6, 3.1], "optB88-vdW": [2.1, 3.8, 5.0], "RPBE": [-0.7, 1.5, 3.1], "range": [2.8, 2.3, 1.9], "range_without_RPBE": [2.7, 2.2, 1.9]}}, "from_the_gas": {"about": "Of an ideal gas that is trapped at every collision, and then either leaves or takes this step, on 15 sites a nm².", "collisions_per_site_and_s_at_10_Pa": [3400.0, 3000.0, 2800.0], "log10_chance_per_collision": {"rev-vdW-DF2": [0.0, 0.0, 0.0], "r²SCAN+rVV10": [0.0, 0.0, 0.0], "optB88-vdW": [0.0, 0.0, 0.0], "RPBE": [-6.4, -6.3, -6.1], "range": [6.4, 6.3, 6.1], "range_without_RPBE": [0.0, 0.0, 0.0]}}}, "in_rev-vdW-DF2": {"apart": {"TaBr5*": "Ta to 4 Si and 2 Ta; Br to 1 Si (×2); Br to 1 Ta (×2)", "TaBr4*": "Ta to 5 Si and 2 Ta; Br to 1 Si (×2); Br to 1 Ta (×2)", "Br*": "Br to 1 Si and 1 Ta"}, "along_the_path": {"before": {"eV_against_the_top_on_the_structures_mesh": -0.02, "parting_Ta1–Br5_Å": 2.84, "bonded": "Ta to 2 Si and 3 Ta; Br to 1 Si and 1 Ta; Br to 1 Ta (×2); Br to 1 Si"}, "top": {"eV_against_the_top_on_the_structures_mesh": 0.0, "parting_Ta1–Br5_Å": 3.06, "bonded": "Ta to 2 Si and 3 Ta; Br to 1 Ta (×3); Br to 1 Si"}, "after": {"eV_against_the_top_on_the_structures_mesh": -0.14, "parting_Ta1–Br5_Å": 3.75, "bonded": "Ta to 2 Si and 3 Ta; Br to 1 Ta (×3); Br to 1 Si and 1 Ta"}}, "at_the_top": {"bonds_to_the_slab_Å": {"Ta1–Si(s)": [2.54, 2.58], "Ta1–Ta(s)": [3.35, 3.53, 3.55], "Br2–Ta(s)": [2.73], "Br3–Ta(s)": [2.75], "Br4–Ta(s)": [2.75], "Br5–Si(s)": [2.42]}, "own_bonds_Å": {"Ta1–Br2": 2.69, "Ta1–Br3": 2.63, "Ta1–Br4": 2.67, "Ta1–Br5": 3.06, "Ta1–Br6": 2.52}, "bader_charge_e": -0.95, "bader_charges_e": {"Ta1": 1.52, "Br2": -0.5, "Br3": -0.48, "Br4": -0.5, "Br5": -0.51, "Br6": -0.49}, "work_function_eV": {"clean": 4.94, "with_it": 5.26}, "d_band_centre_of_the_bonded_atoms_when_clean_eV": 0.61, "largest_move_of_a_slab_atom_Å": 0.19, "wavenumbers_cm-1": "31i 43 52 55 70 78 88 99 106 112 133 134 145 148 157 165 184 222", "structure_Å": "Ta1 0.00 0.00 1.45; Br2 2.61 -0.26 2.04; Br3 0.68 2.54 1.57; Br4 -2.52 -0.88 1.54; Br5 0.25 -2.96 2.18; Br6 -0.34 0.26 3.93; Ta(s) 1.20 2.13 -1.10; Ta(s) -2.01 -1.43 -1.10; Ta(s) 2.52 -0.70 -0.65; Si(s) -1.26 1.19 -0.40; Si(s) 0.32 -2.06 -0.07"}}, "run_times": ["a search for a fragment's poses with the learned potential PET-MAD (93 atoms): 1,384 s on 16 vCPUs (AMD EPYC).", "a search for a step's saddles with the learned potential PET-MAD (93 atoms): 1,050 s on 16 vCPUs (AMD EPYC).", "rev-vdW-DF2 search for a saddle and its ends in our DFT code, with the learned potential PET-MAD choosing the steps, 2 runs (93 atoms): 700 to 1,389 s each on 16 vCPUs (AMD EPYC).", "rev-vdW-DF2 relaxation of a slab in our DFT code (87 atoms): 36 s on 16 vCPUs (AMD EPYC).", "rev-vdW-DF2 single point on a slab in our DFT code, with a search for lower electronic states, 3 runs (87 to 93 atoms): 24 to 414 s each on 16 vCPUs (AMD EPYC).", "r²SCAN+rVV10 single point on a slab in our DFT code, with a search for lower electronic states, 2 runs (87 to 93 atoms): 135 to 279 s each on 16 vCPUs (AMD EPYC).", "optB88-vdW single point on a slab in our DFT code, with a search for lower electronic states, 2 runs (87 to 93 atoms): 43 to 97 s each on 16 vCPUs (AMD EPYC).", "RPBE single point on a slab in our DFT code, with a search for lower electronic states, 2 runs (87 to 93 atoms): 48 to 110 s each on 16 vCPUs (AMD EPYC).", "searches for saddles and their ends with a learned potential, and not DFT (93 atoms): 21 s on one shared H100.", "rev-vdW-DF2 force constants of an adsorbate by finite differences in our DFT code (93 atoms): 947 s on 16 vCPUs (AMD EPYC)."]}